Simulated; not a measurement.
{"defect": "a vacancy of O", "passivant": "F", "place": "1.1 Å into the amorphous Al₂O₃ from interface 1, the Ga face, (0001), of GaN under Al₂O₃", "stack": "Al₂O₃ on GaN(0001)", "series": ["the passivants of one O vacancy (at O154, a vacancy of O) in a stack of Al₂O₃ on GaN(0001), by the passivant", "F at the O vacancy of amorphous Al₂O₃ in a stack of Al₂O₃ on GaN(0001), by its depth at interface 1, the Ga face, (0001), of GaN under Al₂O₃"], "model": "The clean cell has 285 atoms and is 11.5 × 11.5 Å in the plane. It repeats 13 Å of GaN and 11 Å of amorphous Al₂O₃, with no vacuum. The cell is a periodic stack of 13 Å of GaN(0001), at its own r²SCAN lattice in the plane, and 11 Å of amorphous Al₂O₃, of about 3.2 g/cm³. The channel's two faces have 14 Ga–O, 12 N–Al, 3 N–H and 1 Ga–H bonds. The film has just enough oxygen to close every shell. The learned potentials NEP89 and PET-MAD melted the film and cooled it over about 110 ps, with restraints that kept the faces' chosen bonds, the layers and a small dipole, and hindered its crystallising. It was chosen from several such quenches for a clean gap and a weak field in the channel, in r²SCAN. r²SCAN made and undid 24 defects in it, to let it settle, and relaxed its atoms and its period. A real interface has many local structures, and this is only one model. The disorder of so small a cell leaves a built-in field of about 0.9 V/nm in the film, in HSE06, which shifts its levels with depth. The Al₂O₃ has partly ordered, following the crystal, with its O in five planes, so it is no true glass, though its band edges are taken as the glass's.", "method": "Plane-wave PAW DFT in our DFT code, with waves that fade out about a cutoff of 510 eV and end at 561, the one k-point (¼, ¼, ¼) and 0.01 eV of Gaussian smearing. The meta-GGA r²SCAN and the screened hybrid HSE06 each relaxed all the atoms, at a fixed lattice. The learned potential PET-MAD, which knows no charge, relaxed 52 starts of the bare defect and 44 with the passivant, and proposed their forms. Rough neutral single points, and then the relaxed states' orbitals, suggested which charges could be stable with the Fermi level between about -0.6 and 4.8 eV on HSE06's scale below. No charge past ±4 was tried, nor past ±2 in a cell that differs from the clean one only by an O atom or an added H. r²SCAN relaxed the likeliest forms, and any that were built by rule, with the charge +2, +1, 0 or −1 when bare and +1, 0 or −1 with the passivant. In each charge that the bare defect or the passivated one held, it also relaxed any new form among the lowest two that another learned potential found from those forms and 32 or more distortions. For the bare and the passivated defect that search had two rounds, whose starts and forms are counted together, repeats included. The second had more and other distortions, and handed up to twice as many forms to r²SCAN. HSE06 relaxed the lowest of them, and further starts. Each charge's lowest state was then solved again with a free spin and a search for lower electronic states. A charge counts only if it stays at the defect, and its periodic images are removed by this study's own solution of Komsa and Pasquarello's model for layered dielectrics. The single points are only of the charges that HSE06 holds. So small a cell can't show a shallow level. A layer's band edges are calculated apart, in the same functional on a k-mesh, and lined up by the potential at its inner atoms. They are the bulk material's, and lack a thin layer's confinement, though a monolayer's are those of the lone sheet. A crystal's have r²SCAN's shift from spin–orbit coupling, which nothing else has, and a glass's lie in the tails of its bands. No energy has vibrations or temperature.", "known_errors": "Against 10 measured activation energies of H₂'s reaction with dangling bonds and of the H's loss, with zero-point terms, HSE06 was 0.35 eV off on average (16% of their size). That missed our marks, but beat predicting no change between like cases. The others' mean misses were: HISS 0.36 eV (17%), r²SCAN 0.39 eV (18%). At the Si and Ge of a channel, its barriers counted from H₂ in the gas were on average 0.33 eV too low (21%), and its energies to free an H atom 0.48 eV too high (18%). Some of the measured barriers count from H₂ dissolved in the oxide, which could move that first error by 0.1 eV (6%) either way. Those are all in Si, SiGe, SiC or SiO₂, and no other material's, passivant's or step's energy was checked. r²SCAN's anharmonic X–H stretches were on average 2.6% from 12 measured ones, some of them on free surfaces. That failed our check, as it did no better between like cases than predicting no change. Against 10 measured levels of dangling bonds at Si and SiC under SiO₂, HSE06 was 0.58 eV off on average (28% of the gap). That failed our check, as it did no better between like cases than predicting no change. On Si its +1/0 levels were on average 0.31 eV too low (28%), and its 0/−1 levels 0.13 eV too high (12%). On SiC those of a C adatom over a second-layer C, which may not be the measured centre, were 2.01 eV too high (62%). On the hollow site, which was tried afterwards, its +1/0 level was 0.43 eV too low (13%), and its 0/−1 level 0.92 eV too high (28%). Against 46 measured levels of main-group defects in bulk crystals, placed in the middle of such stacks' channels, HSE06 gave a value for 43, and was 0.13 eV off on average (7% of the gap). That missed our marks, but beat predicting no change between like cases. Against 24 measured levels of transition metals placed likewise, HSE06 was 0.18 eV off on average (13% of the gap). That passed our check. Against 9 measured levels in insulators, which are less surely assigned, HSE06 gave a value for 7, and was 0.54 eV off on average (8% of the insulator's calculated gap), mostly too low. That missed our marks, but beat predicting no change between like cases. Against 36 measured valence offsets at insulators, HSE06 was 0.73 eV off on average (36% of their size), mostly too low. That missed our marks, but beat predicting no change between like cases. HSE06's isotropic hyperfine couplings were a median of 22% from 9 measured ones. That missed our marks, but beat predicting no change between like cases. This stack's HSE06 barrier for holes from GaN into amorphous Al₂O₃, at its (0001) face, is 0.65 eV (60%) under the median of 5 laboratories' measurements, which span 1.4 eV. This stack's HSE06 barrier for holes from GaN into amorphous Al₂O₃, at its (000-1) face, is 0.56 eV (28%) under one laboratory's measurement. This stack's HSE06 barrier for electrons from GaN into amorphous Al₂O₃, at its (0001) face, is 0.40 eV (18%) under one laboratory's measurement. A 4×4 k-mesh moved r²SCAN's formation energies of seven defects by up to 0.03 eV (about 1%) in a stack on Si that is 12 Å wide, and a Si vacancy's by 0.18 eV (about 5%) in one of 11 Å. The search for forms had one round unless the method says two, and it can miss a lower one, above all in a glass. After one round, a harder search put some charge over 0.1 eV lower in r²SCAN in 18 of 70 random defects, by 0.55 eV on average (19% of those formation energies) and up to 1.3. After two, a third round did so in 8 of 50 others, by 0.47 eV on average (23% of those formation energies) and up to 1.0. A state with fewer than two unpaired electrons had our DFT code's light search for lower electronic states, and its standard one lowered none of 180 such states. In 139 defects, VASP's r²SCAN levels on the same structures differed by 0.02 eV on average (0.8% of the first layer's HSE06 gap). In 73 cases drawn at random, a wider search from another seed found a passivated form over 0.1 eV lower in r²SCAN for 21, by up to 3.44 eV (74% of its binding energy). In 69 cases, VASP's r²SCAN binding energy on the same structures differed by 0.03 eV on average (0.5%).", "notes": ["The lone interstitial: In HSE06's charge −1 it brings the new bonds Al173–O243, Al192–O263, Al248–F286 and Al252–F286.", "Bare: In HSE06's charge +2 and +1 the stack has rebonded well beyond the defect, and an atom over 5 Å away has moved by over 1 Å. Its energy and levels include that rearrangement.", "Bare: No vacancy was annealed. An ionic glass can close up around an ionised one, so charge +2 may reach lower forms, which would raise its levels. In two bulk cells of amorphous IGZO, anneals gained 0.5 to 0.9 eV, though much of that may have been the glass's own ageing.", "Bare: The defect may have further levels in its own layer's wider gap, since a charge whose orbital lies in the bands of GaN can't be kept on it here.", "With the passivant: In HSE06's charge +1 the stack has rebonded well beyond the defect, and an atom over 5 Å away has moved by over 1 Å. Its energy and levels include that rearrangement.", "With the passivant: The defect may have further levels in its own layer's wider gap, since a charge whose orbital lies in the bands of GaN can't be kept on it here.", "With the passivant: In charge −1 it lies 2.5 Å into the amorphous Al₂O₃ from interface 1, the Ga face, (0001), of GaN under Al₂O₃.", "With the passivant: At a level outside the gap of GaN, one of the two charges would in time give its carrier to those bands. It stays at the defect here, since this thin cell's gap is wider or its own atoms hold it."], "conventions": "Edges, levels and orbitals count from each functional's own valence edge of GaN, where that layer comes nearest to the bare defect, though a lone interstitial inside that layer counts from the edge at its own place. A built-in field makes that edge vary with depth, which moves any energy that changes the charge. A binding energy is what it takes to remove the passivant, and a reaction energy is negative where passivation gives energy off. An energy at an edge or at mid-gap has the Fermi level there in GaN, and each defect in its lowest held charge. Atoms keep their numbers in the clean stack, added ones follow those, and z runs across the layers. Each near atom is at its periodic image nearest the defect, so a bond may cross the cell's edge. An IAO charge is an atom's charge in our DFT code's intrinsic atomic orbitals.", "band_edges_eV": {"HSE06": {"GaN": {"valence": 0.0, "conduction": 3.21}, "amorphous Al₂O₃": {"valence": -0.54, "conduction": 4.9}}, "HISS": {"GaN": {"valence": 0.0, "conduction": 4.06}, "amorphous Al₂O₃": {"valence": -0.78, "conduction": 5.73}}, "TASK": {"GaN": {"valence": 0.0, "conduction": 3.11}, "amorphous Al₂O₃": {"valence": -0.39, "conduction": 5.73}}, "r²SCAN": {"GaN": {"valence": 0.0, "conduction": 2.36}, "amorphous Al₂O₃": {"valence": -0.26, "conduction": 4.11}}, "G₀W₀ from HSE06, in the bulk crystal, on HSE06's scale, with no like correction to the defect's levels": {"known_error": "G₀W₀'s edges aren't shown to be better than the hybrids'. It has no vertex terms or vibrations, its gap of Si is 1.41 eV, or 26% over the 1.12 measured at room temperature, and a start from r²SCAN made seven crystals' gaps 6 to 15% narrower.", "GaN": {"valence": -0.8, "conduction": 3.11}}}, "binding_energy_eV": {"against a free F atom": {"with both in charge +1": {"HSE06": 6.39, "HISS": 6.61, "r²SCAN": 6.58}, "with both in charge 0": {"HSE06": 5.27, "HISS": 5.58, "r²SCAN": 5.54}, "at the valence edge": {"HSE06": 3.84, "HISS": 3.61, "r²SCAN": 4.73}, "at mid-gap": {"HSE06": 5.45, "HISS": 5.63, "r²SCAN": 5.91}, "at the conduction edge": {"HSE06": 5.54, "HISS": 5.85, "r²SCAN": 5.97}}, "against interstitial F, as found at one place 5.2 Å into the amorphous Al₂O₃": {"at the valence edge, where HSE06 gives that the charge −1": {"HSE06": 1.73, "r²SCAN": 1.77}, "at mid-gap, where HSE06 gives that the charge −1": {"HSE06": 1.73, "r²SCAN": 1.77}}}, "reaction_energy_at_mid-gap_eV": {"exchanging atoms with F₂ molecules": {"HSE06": -4.67, "HISS": -4.99, "r²SCAN": -5.05}, "from HF, giving off 1/2 H₂": {"HSE06": -1.77, "HISS": -1.95, "r²SCAN": -2.23}}, "effect on the gap of GaN": {"bare, it has a deep level in the gap; with the passivant, it has the charge +1 across the gap, as a fixed charge or an ionised donor": ["HSE06", "r²SCAN"], "bare, it has a deep level in the gap; with the passivant, it has a deep level in the gap": ["HISS", "TASK"]}, "lowest_held_charges_as_the_Fermi_level_rises_through_that_gap": {"bare": {"HSE06": ["+2", "0"], "HISS": ["+2", "+1", "0"], "TASK": ["+2", "0"], "r²SCAN": ["+2", "0"]}, "passivated": {"HSE06": ["+1"], "HISS": ["+1", "−1"], "TASK": ["+1", "−1"], "r²SCAN": ["+1"]}}, "charge_transition_levels_eV": {"bare": {"+2/+1, which are never the lowest together in HSE06": {"HSE06": 2.55, "HISS": 3.0, "TASK": 1.96, "r²SCAN": 1.85}, "+2/0": {"HSE06": 2.45, "HISS": 3.02, "TASK": 1.77, "r²SCAN": 1.8}, "+1/0, which are never the lowest together in HSE06": {"HSE06": 2.35, "HISS": 3.04, "TASK": 1.58, "r²SCAN": 1.76}}, "passivated": {"+1/0, which are never the lowest together in HSE06": {"HSE06": 3.48, "HISS": 4.06, "TASK": 3.08, "r²SCAN": 2.79}, "+1/−1": {"HSE06": 3.34, "HISS": 3.92, "TASK": 2.8, "r²SCAN": 2.67}, "0/−1, which are never the lowest together in HSE06": {"HSE06": 3.2, "HISS": 3.78, "TASK": 2.53, "r²SCAN": 2.54}}}, "agreement_of_the_functionals": {"spread_of_the_binding_energy_at_mid-gap": "0.46 eV, or 8% of HSE06's binding energy", "all_give_the_reaction_with_the_elements_one_sign": true}, "bare_at_mid-gap_in_HSE06": [{"charge": "+2", "net_spin_moment_mu_B": 0, "atoms": [{"atom": "Al276", "bonds_angstrom": {"O153": 1.703, "O234": 1.706, "O206": 1.747, "O181": 1.795}, "bond_angles_degrees": [96.1, 101.0, 110.4, 113.0, 116.3, 118.5], "iao_charge": 1.35, "iao_charge_in_the_clean_stack": 1.38}, {"atom": "Ga139", "bonds_angstrom": {"N134": 1.88, "N125": 1.881, "N124": 1.888}, "bond_angles_degrees": [116.8, 118.1, 119.3], "iao_charge": 0.94, "iao_charge_in_the_clean_stack": 0.94}, {"atom": "Al275", "bonds_angstrom": {"O176": 1.807, "O165": 1.874, "O151": 1.877, "O197": 1.95, "O267": 1.981}, "iao_charge": 1.33, "iao_charge_in_the_clean_stack": 1.28}, {"atom": "Al173", "bonds_angstrom": {"O201": 1.79, "O221": 1.817, "O265": 1.818, "O172": 1.83}, "bond_angles_degrees": [98.5, 99.6, 103.6, 105.7, 118.0, 127.7], "iao_charge": 1.33, "iao_charge_in_the_clean_stack": 1.32}, {"atom": "O263", "bonds_angstrom": {"Al252": 1.738, "Al248": 1.762}, "bond_angles_degrees": [155.8], "iao_charge": -0.92, "iao_charge_in_the_clean_stack": -0.89}, {"atom": "O181", "bonds_angstrom": {"Al276": 1.795, "Al196": 1.816, "Al252": 1.844}, "bond_angles_degrees": [92.0, 113.7, 138.8], "iao_charge": -0.89, "iao_charge_in_the_clean_stack": -0.89}, {"atom": "Al213", "bonds_angstrom": {"O152": 1.794, "O212": 1.81, "O238": 1.818, "O155": 1.836}, "bond_angles_degrees": [89.7, 98.4, 99.3, 111.4, 128.8, 132.7], "iao_charge": 1.32, "iao_charge_in_the_clean_stack": 1.32}, {"atom": "Al182", "bonds_angstrom": {"O268": 1.732, "O258": 1.768, "O227": 1.771, "O277": 1.78}, "bond_angles_degrees": [87.3, 103.0, 103.9, 110.6, 121.1, 124.0], "iao_charge": 1.36, "iao_charge_in_the_clean_stack": 1.34}], "distances_across_the_defect_angstrom": {"Ga139–Al275": 3.88, "Al276–Al275": 5.14, "Al276–Ga139": 5.15}, "new_bonds_angstrom": {"O155–Al213": 1.84, "Al178–O217": 2.06, "O181–Al276": 1.8, "Al196–O225": 1.83}, "broken_bonds_angstrom": {"Al173–O263": 2.57, "O181–Al213": 2.66, "Al182–O239": 2.71, "Al196–O234": 3.4, "O225–Al252": 2.59}, "largest_move_of_a_host_atom_angstrom": {"within 5 Å": 1.72, "beyond": 1.14}, "included_correction_for_periodic_images_eV": 0.35}], "passivated_in_HSE06": [{"charge": "+1", "net_spin_moment_mu_B": 0, "atoms": [{"atom": "F286", "bonds_angstrom": {"Al275": 1.899, "Ga139": 1.925}, "bond_angles_degrees": [124.7], "iao_charge": -0.48}, {"atom": "Al173", "bonds_angstrom": {"O201": 1.782, "O221": 1.813, "O265": 1.818, "O172": 1.827}, "bond_angles_degrees": [99.1, 99.7, 103.3, 105.4, 118.6, 127.0], "iao_charge": 1.33, "iao_charge_in_the_clean_stack": 1.32}, {"atom": "O263", "bonds_angstrom": {"Al252": 1.755, "Al248": 1.76}, "bond_angles_degrees": [154.6], "iao_charge": -0.92, "iao_charge_in_the_clean_stack": -0.89}, {"atom": "O181", "bonds_angstrom": {"Al276": 1.786, "Al196": 1.808, "Al252": 1.89}, "bond_angles_degrees": [92.0, 105.0, 143.2], "iao_charge": -0.89, "iao_charge_in_the_clean_stack": -0.89}, {"atom": "Al213", "bonds_angstrom": {"O152": 1.799, "O212": 1.799, "O238": 1.813, "O155": 1.829}, "bond_angles_degrees": [89.8, 99.1, 99.5, 110.6, 125.9, 135.1], "iao_charge": 1.32, "iao_charge_in_the_clean_stack": 1.32}, {"atom": "Al182", "bonds_angstrom": {"O268": 1.732, "O227": 1.754, "O258": 1.781, "O277": 1.784}, "bond_angles_degrees": [86.4, 100.8, 103.1, 111.6, 122.9, 123.9], "iao_charge": 1.35, "iao_charge_in_the_clean_stack": 1.34}, {"atom": "O239", "bonds_angstrom": {"Al209": 1.767, "Al252": 1.842, "Al192": 1.873}, "bond_angles_degrees": [111.9, 114.3, 133.7], "iao_charge": -0.88, "iao_charge_in_the_clean_stack": -0.87}, {"atom": "Al189", "bonds_angstrom": {"O261": 1.77, "O234": 1.794, "O164": 1.814, "O267": 1.971, "O246": 2.036}, "iao_charge": 1.31, "iao_charge_in_the_clean_stack": 1.26}], "new_bonds_angstrom": {"Ga139–F286": 1.93, "O155–Al213": 1.83, "Al178–O217": 2.17, "O181–Al276": 1.79, "Al196–O225": 1.89, "Al275–F286": 1.9}, "broken_bonds_angstrom": {"Al173–O263": 2.66, "O181–Al213": 2.67, "Al182–O239": 2.58, "Al189–O233": 2.39, "Al196–O234": 3.36, "O237–Al262": 2.68}, "largest_move_of_a_host_atom_angstrom": {"within 5 Å": 1.63, "beyond": 1.06}, "included_correction_for_periodic_images_eV": 0.11, "near_atoms_angstrom": {"F286": [-0.17, 0.46, -0.86], "Al275": [-1.24, 1.65, 0.17], "O267": [-2.12, 0.03, 1.14], "O197": [0.32, 2.01, 1.38], "O234": [-0.58, -2.26, 1.32], "Ga139": [0.05, 0.56, -2.77], "Al276": [0.89, -2.81, 0.64], "O206": [2.28, -1.82, 1.0], "Al189": [-2.3, -1.93, 0.95], "O164": [-2.65, -1.52, -0.79], "O165": [-2.71, 1.34, -0.98], "O151": [-0.5, 3.07, -0.83], "Al178": [0.64, 1.23, 3.0], "O217": [0.53, -0.93, 3.19], "O153": [0.72, -3.31, -0.98], "Al211": [-3.58, 0.0, -0.24], "Al174": [2.19, -1.18, 2.68], "Al209": [-0.5, -2.35, 3.13], "O261": [-2.76, -3.61, 1.22], "O181": [0.97, -4.46, 1.32], "O246": [-4.14, -1.68, 1.78], "Al196": [0.21, -5.17, -0.16], "O212": [2.23, 4.49, 1.37], "O239": [-0.04, -3.97, 3.65], "O152": [1.27, 5.68, -0.9], "O238": [3.9, -4.29, 1.13], "Al252": [0.36, -5.53, 2.75], "O268": [-3.19, -3.76, 3.87], "O227": [-1.86, 5.44, 2.85], "Al248": [0.78, 3.71, 5.21], "Al213": [3.1, -5.65, 0.24], "O263": [0.66, 5.03, 4.06], "Al192": [0.06, -4.19, 5.51], "Al182": [-2.26, -5.2, 4.14], "O172": [1.92, -4.06, 5.58], "O201": [3.48, -5.32, 3.52], "O155": [4.48, -5.66, -0.97], "O221": [2.65, 4.37, 5.67], "O258": [-3.71, 4.96, 4.79], "O277": [-1.2, -5.45, 5.55], "Al173": [3.19, -5.34, 5.28], "O265": [4.66, -4.41, 5.84]}}, {"charge": "0", "net_spin_moment_mu_B": 1, "atoms": [{"atom": "F286", "bonds_angstrom": {"Al276": 1.73, "Al275": 2.047}, "bond_angles_degrees": [154.5], "iao_charge": -0.48}, {"atom": "Ga139", "bonds_angstrom": {"N125": 1.977, "N124": 1.979, "N134": 1.995}, "bond_angles_degrees": [108.7, 108.8, 109.9], "iao_charge": 0.61, "iao_charge_in_the_clean_stack": 0.94}], "new_bonds_angstrom": {"O217–Al276": 2.02, "Al275–F286": 2.05, "Al276–F286": 1.73}, "largest_move_of_a_host_atom_angstrom": {"within 5 Å": 0.53, "beyond": 0.12}, "hirshfeld_spins": {"Ga139": 0.44, "N124": 0.07, "N125": 0.07, "N134": 0.07}, "hyperfine_couplings_MHz": [{"atom": "Ga139", "isotope": "Ga-69", "isotropic": 3154.7, "principal_values": [3057.8, 3058.0, 3348.4]}, {"atom": "F286", "isotope": "F-19", "isotropic": 700.4, "principal_values": [644.5, 645.6, 811.2]}, {"atom": "N124", "isotope": "N-14", "isotropic": 44.8, "principal_values": [41.6, 41.7, 51.2]}, {"atom": "N134", "isotope": "N-14", "isotropic": 39.5, "principal_values": [36.2, 36.4, 45.9]}], "localised_orbitals": [{"eV": 2.55, "spin": "up", "filling": 1.0, "share_on_the_near_atoms": 0.59, "largest_shares": {"Ga139": 0.41, "F286": 0.09, "N124": 0.08, "N125": 0.08}}], "included_correction_for_periodic_images_eV": -0.01}, {"charge": "−1", "net_spin_moment_mu_B": 0, "atoms": [{"atom": "F286", "bonds_angstrom": {"Al276": 1.817, "Al275": 1.876}, "bond_angles_degrees": [129.2], "iao_charge": -0.48}, {"atom": "O197", "bonds_angstrom": {"Al178": 1.66, "Al230": 1.708}, "bond_angles_degrees": [172.9], "iao_charge": -0.95, "iao_charge_in_the_clean_stack": -0.89}, {"atom": "Al275", "bonds_angstrom": {"O165": 1.806, "O176": 1.818, "O151": 1.841, "F286": 1.876, "O267": 2.179}, "iao_charge": 1.34, "iao_charge_in_the_clean_stack": 1.28}], "new_bonds_angstrom": {"Al275–F286": 1.88, "Al276–F286": 1.82}, "broken_bonds_angstrom": {"O197–Al275": 2.9}, "largest_move_of_a_host_atom_angstrom": {"within 5 Å": 0.84, "beyond": 0.31}, "localised_orbitals": [{"eV": 1.49, "spin": "both", "filling": 1.0, "share_on_the_near_atoms": 0.62, "largest_shares": {"Ga139": 0.33, "Al276": 0.16, "N124": 0.09, "F286": 0.07}}], "included_correction_for_periodic_images_eV": 0.08}], "higher_forms_with_the_passivant": {"charge +1": {"HSE06": [{"eV_higher": 0.1, "net_spin_moment_mu_B": 0, "new_bonds_angstrom": {"O217–Al276": 2.04, "Al276–F286": 1.77}}], "r²SCAN": [{"eV_higher": 0.06, "net_spin_moment_mu_B": 0, "new_bonds_angstrom": {"O217–Al276": 2.07, "Al276–F286": 1.77}}, {"eV_higher": 0.69, "net_spin_moment_mu_B": 0, "new_bonds_angstrom": {"Ga139–F286": 2.18, "O155–Al213": 2.15, "O157–Al276": 1.8, "Al178–O217": 2.26, "Al214–O238": 2.09, "Al276–F286": 1.76}, "broken_bonds_angstrom": {"O157–Al200": 2.74, "O234–Al276": 2.84}}, {"eV_higher": 1.26, "net_spin_moment_mu_B": 0, "new_bonds_angstrom": {"O164–Al276": 1.81, "O267–Al276": 2.1, "Al275–F286": 1.99, "Al276–F286": 1.78}, "broken_bonds_angstrom": {"O164–Al189": 2.6, "O206–Al276": 3.23, "O267–Al275": 2.68}}]}, "charge 0": {"r²SCAN": [{"eV_higher": 1.04, "net_spin_moment_mu_B": 1, "new_bonds_angstrom": {"O164–Al276": 1.79, "O181–Al209": 2.2, "Al275–F286": 1.88, "Al276–F286": 1.73}, "broken_bonds_angstrom": {"O164–Al189": 2.66, "O206–Al276": 3.2, "O267–Al275": 2.83}}]}, "charge −1": {"r²SCAN": [{"eV_higher": 0.23, "net_spin_moment_mu_B": 0, "new_bonds_angstrom": {"Ga139–Al276": 2.65, "O157–Al276": 2.03, "Al214–O238": 1.97, "Al275–F286": 1.89, "Al276–F286": 1.84}, "broken_bonds_angstrom": {"O197–Al275": 2.9, "O234–Al276": 3.05, "O238–Al279": 2.4}}]}}, "run_times": ["r²SCAN relaxation in our DFT code, 29 runs (284 to 286 atoms): 92 to 686 s each on 16 vCPUs (AMD EPYC, Intel Xeon).", "search of the defect's forms with the learned potential PET-MAD, 6 runs (284 to 286 atoms): 204 to 789 s each on 16 vCPUs (AMD EPYC).", "r²SCAN single point with a search for lower states in our DFT code, 5 runs (284 to 286 atoms): 141 to 305 s each on 16 vCPUs (AMD EPYC, Intel Xeon, Intel Xeon 6975P-C).", "r²SCAN rough single points on the proposed forms in our DFT code, 15 runs (284 to 286 atoms): 45 to 484 s each on 16 vCPUs (AMD EPYC, AMD EPYC 9755, Intel Xeon, Intel Xeon Platinum 8259CL).", "relaxations with a learned potential, and not DFT, 14 runs (284 to 286 atoms): 7 to 20 s each on one shared H100.", "HSE06 relaxation in our DFT code, 4 runs (284 to 286 atoms): 342 to 521 s each on 16 vCPUs (AMD EPYC, Intel Xeon).", "HSE06 single point with a search for lower states in our DFT code (285 atoms): 611 s on 32 vCPUs (AMD EPYC).", "HSE06 relaxation in our DFT code, 2 runs (284 atoms): 638 to 651 s each on 32 vCPUs (Intel Xeon).", "HSE06 single point with a search for lower states in our DFT code, 3 runs (284 atoms): 36 to 51 s each on one H200.", "HISS single point with a search for lower states in our DFT code, 3 runs (284 atoms): 50 to 52 s each on one H200.", "HISS single point with a search for lower states in our DFT code (285 atoms): 607 s on 32 vCPUs (AMD EPYC).", "TASK single point with a search for lower states in our DFT code, 4 runs (284 to 285 atoms): 132 to 438 s each on 16 vCPUs (AMD EPYC, Intel Xeon).", "r²SCAN relaxation in our DFT code, 18 runs (285 atoms): 12 to 35 s each on one H100.", "r²SCAN single point with a search for lower states in our DFT code, 4 runs (285 atoms): 13 to 24 s each on one H100.", "HSE06 relaxation in our DFT code, 4 runs (285 atoms): 18 to 26 s each on one H100.", "HSE06 single point with a search for lower states in our DFT code, 4 runs (285 to 286 atoms): 40 to 51 s each on one H100.", "HISS single point with a search for lower states in our DFT code, 3 runs (285 atoms): 54 to 56 s each on one H100.", "TASK single point with a search for lower states in our DFT code, 3 runs (285 atoms): 14 to 26 s each on one H100."]}